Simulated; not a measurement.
{"material": "amorphous SiO₂/largely crystalline HfO₂ with an oxide layer of 50% Ra and 50% Zr", "family": "dipole layers between amorphous silica and largely crystalline hafnia", "design": {"dopant": "Zr", "codopant": "Ra", "share": 50}, "added_cations_1e14_per_cm2": {"Ra": 3.63, "Zr": 3.63}, "method": "Learned potentials made this structure. NEP89 quenched the two films, and PET-MAD relaxed them, and then, with every mass set to 25 u, melted the middle of the stack at 5000 K, held it at 3200 K for 4.5 ps, cooled it to 1400 K in 9 ps and then to 100 K, and relaxed it. r²SCAN at 500 eV (PAW, Γ point, dipole correction) then relaxed it for up to 12 steps, towards 0.12 eV/Å. Atoms tagged 0 stayed where the potentials put them, and those tagged 2 moved as one body. The undoped stacks' and crystalline oxides' values were calculated beforehand in the DFT code, with the same PAW files. A threshold shift is the vacuum step of a blank, which is the same stack with a layer of HfO₂, less this stack's.", "check_against_measurements": "This method missed its check: for six elements, differences between mean shifts were 0.32 V off, where 0.25 was allowed and predicting no change gives 0.44. That supports a large change's direction, and not its size. The other quantities are unchecked. No measured shift was compared for Ra. No measured shift was compared for Zr.", "limits": "There is no silicon channel, gate metal or fixed charge, and the layer was put at the interface by hand. The potentials have no explicit long-range electrostatics. PET-MAD's energies favour large dipoles more than r²SCAN's do, so it probably exaggerates differences between layers. The slab's free faces can set its gap. The melt's height is fixed by an assumed volume for each oxide, which the added thickness mostly repeats.", "note": "This is one small glass. Its step scatters from glass to glass by 0.6 to 1.2 V, depending on the layer, so only the mean of many is a prediction. A state's shares are as the DFT code divides it among the atoms, and another division would give other shares.", "zero_of_the_shifts": "The blank only adds HfO₂ to HfO₂, which should shift nothing, yet its vacuum step lies 0.26 ± 0.05 V from that of the stack with no layer, for an unknown cause. So the zero of these shifts is unsure by about that much, and those from the blank were mostly more negative than the measured ones.", "threshold_shift_of_all_cells_V": {"mean": -0.737, "standard_error": 0.071, "cells": 128, "mean_from_the_stack_with_no_layer": -0.472}, "r2SCAN": {"vacuum_step_hafnia_less_silica_eV": 0.217, "slab_gap_eV": 3.983, "highest_filled_state_shares": {"Si": 0.0, "O": 0.95, "Hf": 0.04, "Ra": 0.0, "Zr": 0.0}, "lowest_empty_state_shares": {"Si": 0.22, "O": 0.69, "Hf": 0.01, "Ra": 0.05, "Zr": 0.04}, "threshold_shift_V": -1.744, "largest_force_left_eV_per_angstrom": 0.101, "dopants": {"Ra": {"effective_coordination_number": 5.71, "oxygen_bond_angstrom": 2.794, "share_of_its_oxygens_on_Si": 0.32, "share_of_its_oxygens_on_Hf": 0.42}, "Zr": {"effective_coordination_number": 4.51, "oxygen_bond_angstrom": 2.047, "share_of_its_oxygens_on_Si": 0.12, "share_of_its_oxygens_on_Hf": 0.56}}, "Si_O_Si_bridges": 46, "oxygens_on_one_Si": 4, "O_O_bonds": 0}, "structure_from_the_learned_potentials": {"cell_angstrom": [10.5, 10.5, 30.0], "elements": "Si O O O O O O O O O Si O Si O O Si Si Si O O O O Si O O O O O Si O O Si O O O Si Si O O O O O O O O Si O Si O O Si Si Si O Si Si Si Si O O Si O O Si O O O Si O O Si O O O Hf Hf Hf O O Hf Hf O O O O Hf O O O Hf O O Hf O O O Hf O O Hf Hf Hf O Hf O O O O Hf O Hf O O O Hf Hf O O O O Hf O Hf O Hf O O O O Hf O O O O O O O Hf O O O O Hf Hf O O O O O Ra O Ra Zr O Ra O Zr O Zr Ra O Zr O O", "tags": "10111111100010110000100100100100111111000100100010111111100011001100011121121111111122221112121212122121122122222111212221212212122211211121122211111111111111111111", "positions_angstrom": [[6.884, 4.278, 11.743], [1.604, 3.578, 8.78], [9.004, 1.44, 10.028], [1.275, 2.619, 11.067], [8.059, 5.379, 12.006], [7.954, 9.6, 9.854], [7.57, 0.335, 12.092], [6.078, 4.616, 10.351], [5.451, 10.033, 10.836], [5.848, 6.997, 9.143], [1.526, 3.075, 7.247], [8.261, 9.441, 5.515], [8.57, 1.525, 11.606], [1.726, 1.472, 7.181], [5.299, 7.7, 14.78], [0.588, 8.259, 11.867], [8.939, 3.014, 6.162], [4.393, 4.19, 7.189], [9.164, 0.213, 7.639], [5.529, 4.785, 6.13], [3.531, 1.276, 10.409], [5.599, 0.946, 6.344], [9.341, 0.075, 6.021], [0.34, 9.36, 13.022], [7.541, 5.536, 7.7], [2.897, 3.779, 6.583], [2.069, 0.878, 12.711], [0.413, 10.182, 5.759], [8.28, 0.438, 8.959], [2.073, 7.517, 12.128], [4.138, 5.215, 8.421], [7.196, 8.347, 6.148], [10.043, 4.655, 10.386], [7.049, 8.258, 12.027], [0.484, 9.006, 10.441], [0.572, 0.529, 13.308], [1.731, 8.764, 9.418], [5.836, 4.342, 12.96], [1.435, 9.415, 7.999], [3.192, 10.084, 6.111], [8.231, 4.339, 5.458], [9.889, 1.349, 12.534], [5.116, 2.912, 7.884], [6.744, 0.899, 8.674], [8.514, 6.718, 9.777], [7.1, 5.345, 6.14], [7.702, 2.66, 7.185], [7.386, 6.855, 8.644], [3.013, 9.306, 10.215], [7.171, 6.848, 5.46], [1.027, 3.977, 10.24], [5.048, 5.71, 9.694], [2.653, 1.955, 11.608], [7.694, 2.881, 11.758], [4.196, 10.361, 9.917], [9.192, 5.925, 10.986], [6.977, 9.567, 11.177], [1.708, 10.411, 6.743], [7.702, 8.119, 7.677], [9.097, 1.572, 5.37], [4.28, 4.033, 13.426], [1.937, 5.061, 11.009], [4.488, 10.1, 8.34], [6.295, 1.896, 7.482], [1.954, 7.144, 9.473], [0.43, 0.744, 14.866], [5.653, 8.899, 6.165], [4.717, 10.113, 6.731], [10.487, 3.394, 6.673], [3.598, 3.086, 12.268], [2.553, 6.512, 10.86], [4.139, 6.334, 10.883], [4.733, 5.95, 24.63], [6.544, 4.276, 19.05], [5.131, 5.931, 19.35], [6.172, 9.453, 23.103], [10.445, 2.617, 19.121], [7.792, 6.816, 16.119], [1.189, 5.952, 20.959], [7.737, 0.622, 20.413], [2.595, 7.686, 20.529], [9.23, 7.641, 18.976], [1.239, 4.286, 18.938], [6.455, 5.979, 20.955], [2.291, 5.952, 24.579], [0.922, 2.452, 23.098], [9.984, 9.451, 24.63], [5.057, 0.702, 22.812], [3.692, 5.946, 20.809], [5.308, 2.588, 19.145], [1.155, 9.356, 20.906], [10.306, 7.702, 22.815], [5.084, 9.387, 19.208], [5.058, 7.701, 22.816], [0.88, 0.794, 19.163], [10.307, 4.202, 22.814], [10.352, 9.395, 19.244], [2.291, 2.452, 24.571], [5.264, 5.748, 17.224], [8.838, 4.2, 24.207], [6.175, 2.451, 23.108], [7.878, 4.204, 20.555], [9.984, 5.951, 24.63], [7.814, 7.714, 20.522], [6.442, 9.374, 20.908], [5.057, 4.2, 22.816], [2.333, 0.699, 22.616], [8.058, 0.191, 15.618], [0.923, 5.952, 23.104], [2.292, 9.455, 24.576], [3.585, 4.199, 24.204], [7.542, 2.454, 24.586], [7.585, 4.197, 22.623], [6.131, 0.672, 19.124], [2.572, 4.135, 20.521], [10.385, 6.012, 19.416], [7.585, 0.707, 22.623], [9.201, 4.431, 18.878], [7.584, 7.701, 22.622], [4.732, 9.451, 24.627], [3.585, 0.7, 24.201], [6.487, 2.497, 20.947], [6.172, 5.95, 23.106], [1.29, 7.653, 18.894], [3.586, 7.7, 24.205], [7.542, 9.455, 24.576], [8.91, 0.273, 18.582], [2.335, 4.203, 22.617], [3.728, 9.427, 20.795], [8.837, 7.701, 24.206], [9.986, 2.45, 24.627], [10.306, 0.701, 22.812], [5.191, 9.248, 17.142], [3.642, 2.2, 20.298], [4.733, 2.449, 24.63], [1.19, 2.57, 20.949], [10.003, 2.441, 17.141], [2.451, 0.572, 20.431], [7.542, 5.952, 24.578], [8.93, 2.373, 20.42], [8.99, 5.971, 20.876], [2.335, 7.701, 22.621], [0.922, 9.452, 23.102], [8.838, 0.701, 24.206], [3.869, 7.612, 18.855], [3.967, 4.253, 18.999], [8.945, 9.465, 20.765], [2.928, 9.279, 15.262], [6.439, 7.654, 18.922], [5.23, 0.69, 15.315], [2.722, 6.926, 16.189], [2.922, 4.287, 16.552], [6.069, 7.446, 16.702], [10.051, 7.001, 11.907], [7.518, 4.138, 16.513], [3.505, 5.437, 13.752], [3.428, 7.447, 14.435], [5.405, 2.508, 17.204], [9.704, 0.546, 16.536], [8.332, 8.386, 14.131], [3.204, 10.26, 18.514], [2.488, 8.805, 17.186], [4.363, 3.16, 14.755], [0.495, 9.468, 17.162]]}, "structure_after_r2SCAN": {"cell_angstrom": [10.5, 10.5, 30.0], "elements": "Si O O O O O O O O O Si O Si O O Si Si Si O O O O Si O O O O O Si O O Si O O O Si Si O O O O O O O O Si O Si O O Si Si Si O Si Si Si Si O O Si O O Si O O O Si O O Si O O O Hf Hf Hf O O Hf Hf O O O O Hf O O O Hf O O Hf O O O Hf O O Hf Hf Hf O Hf O O O O Hf O Hf O O O Hf Hf O O O O Hf O Hf O Hf O O O O Hf O O O O O O O Hf O O O O Hf Hf O O O O O Ra O Ra Zr O Ra O Zr O Zr Ra O Zr O O", "tags": "10111111100010110000100100100100111111000100100010111111100011001100011121121111111122221112121212122121122122222111212221212212122211211121122211111111111111111111", "positions_angstrom": [[6.808, 4.195, 11.681], [1.604, 3.578, 8.78], [9.002, 1.407, 10.047], [1.184, 2.505, 11.048], [7.999, 5.292, 11.938], [7.944, 9.575, 9.804], [7.535, 0.24, 12.047], [6.057, 4.585, 10.271], [5.426, 10.002, 10.811], [5.848, 6.997, 9.143], [1.526, 3.075, 7.247], [8.261, 9.441, 5.515], [8.51, 1.452, 11.622], [1.726, 1.472, 7.181], [5.0, 7.226, 14.721], [0.492, 8.173, 11.853], [8.939, 3.014, 6.162], [4.393, 4.19, 7.189], [9.164, 0.213, 7.639], [5.529, 4.785, 6.13], [3.266, 0.99, 10.391], [5.599, 0.946, 6.344], [9.341, 0.075, 6.021], [0.077, 9.216, 12.991], [7.541, 5.536, 7.7], [2.897, 3.779, 6.583], [1.846, 0.698, 12.736], [0.413, 10.182, 5.759], [8.28, 0.438, 8.959], [1.971, 7.394, 12.109], [4.138, 5.215, 8.421], [7.196, 8.347, 6.148], [10.008, 4.557, 10.347], [6.978, 8.126, 11.857], [0.51, 8.974, 10.445], [0.355, 0.34, 13.374], [1.697, 8.645, 9.38], [5.706, 4.274, 12.827], [1.435, 9.415, 7.999], [3.192, 10.084, 6.111], [8.231, 4.339, 5.458], [9.78, 1.325, 12.614], [5.116, 2.912, 7.884], [6.744, 0.899, 8.674], [8.543, 6.674, 9.731], [7.1, 5.345, 6.14], [7.702, 2.66, 7.185], [7.386, 6.855, 8.644], [3.098, 8.979, 10.098], [7.171, 6.848, 5.46], [0.996, 3.882, 10.252], [5.032, 5.715, 9.692], [2.488, 1.725, 11.626], [7.613, 2.8, 11.728], [4.14, 10.202, 9.915], [9.154, 5.823, 10.933], [6.959, 9.501, 11.128], [1.708, 10.411, 6.743], [7.702, 8.119, 7.677], [9.097, 1.572, 5.37], [4.278, 3.664, 13.404], [1.913, 4.947, 11.033], [4.488, 10.1, 8.34], [6.295, 1.896, 7.482], [1.781, 7.002, 9.442], [0.204, 0.452, 14.938], [5.653, 8.899, 6.165], [4.717, 10.113, 6.731], [10.487, 3.394, 6.673], [3.564, 2.744, 12.238], [2.466, 6.419, 10.823], [4.06, 6.303, 10.841], [4.218, 5.19, 24.551], [6.003, 3.481, 18.957], [4.61, 5.178, 19.259], [5.657, 8.693, 23.024], [9.917, 1.926, 19.045], [7.341, 6.032, 16.054], [0.67, 5.201, 20.888], [7.24, -0.134, 20.322], [2.079, 6.944, 20.456], [8.714, 6.892, 18.895], [0.728, 3.56, 18.841], [5.936, 5.213, 20.862], [1.776, 5.192, 24.5], [0.406, 1.692, 23.019], [9.469, 8.692, 24.55], [4.542, -0.057, 22.733], [3.176, 5.2, 20.734], [4.741, 1.829, 19.098], [0.626, 8.626, 20.82], [9.791, 6.942, 22.736], [4.569, 8.654, 19.178], [4.543, 6.941, 22.737], [0.339, 0.075, 19.037], [9.792, 3.443, 22.735], [9.842, 8.634, 19.141], [1.776, 1.693, 24.492], [4.802, 5.059, 17.14], [8.323, 3.441, 24.128], [5.66, 1.692, 23.029], [7.335, 3.452, 20.463], [9.469, 5.192, 24.55], [7.313, 6.963, 20.446], [5.932, 8.613, 20.845], [4.542, 3.441, 22.736], [1.818, -0.06, 22.537], [7.791, -0.606, 15.462], [0.408, 5.193, 23.024], [1.776, 8.696, 24.497], [3.07, 3.44, 24.125], [7.027, 1.695, 24.506], [7.07, 3.438, 22.544], [5.624, -0.076, 19.065], [2.04, 3.405, 20.428], [9.87, 5.27, 19.352], [7.07, -0.052, 22.544], [8.675, 3.695, 18.851], [7.069, 6.942, 22.543], [4.217, 8.691, 24.548], [3.07, -0.06, 24.122], [5.966, 1.744, 20.885], [5.657, 5.191, 23.026], [0.777, 6.921, 18.829], [3.071, 6.94, 24.126], [7.027, 8.696, 24.497], [8.385, -0.533, 18.464], [1.82, 3.444, 22.538], [3.203, 8.688, 20.752], [8.322, 6.942, 24.127], [9.471, 1.691, 24.548], [9.791, -0.058, 22.732], [4.618, 8.5, 17.123], [3.101, 1.467, 20.265], [4.218, 1.69, 24.551], [0.657, 1.823, 20.869], [9.372, 1.746, 17.117], [1.897, -0.162, 20.343], [7.027, 5.193, 24.499], [8.395, 1.609, 20.323], [8.476, 5.233, 20.814], [1.82, 6.942, 22.542], [0.407, 8.692, 23.023], [8.323, -0.058, 24.127], [3.368, 6.883, 18.823], [3.437, 3.517, 18.928], [8.441, 8.714, 20.681], [2.513, 8.686, 15.2], [5.945, 6.921, 18.854], [4.916, -0.084, 15.292], [2.354, 6.295, 16.087], [2.64, 3.505, 16.391], [5.663, 6.738, 16.67], [10.005, 6.877, 11.854], [6.944, 3.333, 16.402], [3.301, 4.911, 13.755], [3.127, 6.912, 14.396], [4.658, 1.691, 17.174], [9.34, -0.144, 16.487], [8.044, 7.581, 14.074], [2.688, 9.555, 18.501], [2.086, 8.113, 17.108], [4.628, 2.747, 14.65], [0.077, 8.739, 17.053]]}, "run_times": ["melt and quench of 2 cells with the learned potential PET-MAD, 64 runs (164 atoms): 1,951 to 5,797 s each on 4 vCPUs (AMD EPYC, Intel Xeon).", "r²SCAN relaxation, 128 runs (164 atoms): 260 to 1,866 s each on 16 vCPUs (AMD EPYC, Intel Xeon).", "HSE06 single point, 4 runs (164 atoms): 632 to 1,075 s each on 16 vCPUs (AMD EPYC, Intel Xeon)."]}